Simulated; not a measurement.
{"formula": "CsAgBr2", "space_group": "P4/nmm", "property": "effective masses", "method": {"name": "r²SCAN+rVV10 without spin–orbit coupling or phonons, as the bare bands' conductivity masses, averaged over each edge's carriers at 300 K", "program": "The DFT code and BoltzTraP2 26.3.1", "known_error": "In our tests against HSE06 with spin–orbit coupling, r²SCAN's mean masses were 8% off for the electrons of 12 semiconductors and 13% off for the holes of nine, which were mostly too light."}, "notes": ["A carrier's mass is the harmonic mean over directions.", "The distance to the next band is the least at one k-point, among the states within 0.1 eV of the edge.", "Spin–orbit coupling splits a degenerate valence top, and can make the holes' density-of-states mass lighter.", "Values are capped at 50 mₑ. A heavier mass is only rough, and the interpolation's noise can make it far too light.", "The remaining notes are on the crystal's structure and ground state.", "r²SCAN+rVV10 puts Cu's and Ag's filled d levels too high, so such a compound's gap is typically 1 to 2 eV too narrow, and can close."], "structure": {"origin_choice": 2, "cell": {"a": 5.232, "c": 10.114}, "sites": [["Cs", "2c", 0.25, 0.25, 0.2875], ["Ag", "2c", 0.25, 0.25, 0.8975], ["Br", "2a", 0.75, 0.25, 0], ["Br", "2c", 0.25, 0.25, 0.6391]], "relaxed_in": "r²SCAN+rVV10", "starting_structure": "a calculated one from the Materials Project"}, "values": {"electron_mass_mₑ": 0.3, "electron_masses_by_direction_mₑ": {"in the ab plane": 0.27, "along c": 0.36}, "electron_density_of_states_mass_mₑ": 0.29, "effective_density_of_conduction_states_at_300_K_per_cm3": 4e+18, "conduction_bottom_at": "Γ", "distance_to_the_next_conduction_band_eV": 0.48, "hole_mass_mₑ": 1.1, "hole_masses_by_direction_mₑ": {"in the ab plane": 0.71, "along c": "over 50"}, "hole_density_of_states_mass_mₑ": 4.2, "effective_density_of_valence_states_at_300_K_per_cm3": 2.2e+20, "valence_top_at": "M", "distance_to_the_next_valence_band_eV": 0.0}, "ground_state": {"method": "r²SCAN+rVV10", "program": "dft", "energy_above_hull_meV_per_atom": 0, "magnetic_order": "none"}, "notes_on_the_results": {"notes": ["Holes, whose edge lies at M: 0.71 mₑ in the ab plane and over 730 along c, with a harmonic mean of 1.07. Their density-of-states mass, with all bands and valleys, is 4.23 mₑ. Two bands meet at the edge."]}, "run_times": {"this_property": ["r²SCAN+rVV10 single point with band energies, 2 runs (8 atoms, 36 k-points): 5 s (bands at 1 k-point) and 12 s (bands at 30 k-points) on 4 vCPUs (AMD EPYC).", "r²SCAN+rVV10 single point with band energies, 5 runs (8 atoms, 36 k-points): from 9 s to 12 s (both of those: bands at 320 k-points) on 16 vCPUs (AMD EPYC), summing to 52 s.", "BoltzTraP2, band interpolation and Boltzmann transport (8 atoms, 3 bands, 605 irreducible k-points): 10 s on 4 vCPUs (Intel Xeon).", "Together these used 16 vCPU-minutes."]}}